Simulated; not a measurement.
{"formula": "EuCu2Ge2", "space_group": "I4/mmm", "property": "Mössbauer parameters", "of": {"nucleus": "151Eu"}, "method": {"name": "r²SCAN", "program": "dft", "known_error": "In our tests its isomer shifts missed 26 measured ones by 1.3 mm/s on average, of a range of 14."}, "notes": ["The parameters are for atoms at rest. Velocities are for the γ ray of 21.54 keV. The coupling is eQVzz, for the ground level's tabulated quadrupole moment Q of +903 mb (Stone, IAEA, INDC(NDS)-0833, 2021).", "The isomer shift is against EuF₃, from the density at the nucleus by a straight line that is fitted to the measured shifts of 26 sites. It spreads the shifts of Eu(II) about half as widely again as they are measured. For Eu(III) it has held only in oxides and a fluoride. Beside Cl and Br, r²SCAN left that ion partly divalent, and its shift 4 mm/s too low. We haven't compared this nucleus's calculated couplings with measured ones.", "Spin–orbit coupling is left out, which can move the gradients at and beside Eu. In our tests it moved some heavy elements' by next to nothing, and Bi's in Bi₂Se₃ by over half.", "The gradients are those of the magnetic state, whose order, uneven filling of the orbitals or slight distortion can give a site a gradient or an asymmetry that the structure's symmetry forbids.", "In a metal, Eu that is really trivalent or of intermediate valence can come out too nearly divalent, with a shift that is several mm/s too low.", "The remaining notes are on the crystal's structure and ground state.", "r²SCAN puts Eu's filled 4f levels too high, which narrows the gap of a compound of divalent Eu or closes it, and its volume can be 5% too small. It also binds trivalent Eu too weakly, by about 0.6 eV for each Eu atom beyond its usual error, in our test against measurement.", "r²SCAN can choose the wrong magnetic order in a metal."], "values": {"sites": {"Eu": {"isomer_shift_mm_per_s": -8.6, "quadrupole_coupling_mm_per_s": 3.19, "Vzz_1e21_V_per_m2": 2.54, "asymmetry": 0.22, "Vzz_axis": "along c"}}}, "structure": {"cell": {"a": 4.171, "c": 10.149}, "sites": [["Eu", "2a", 0, 0, 0], ["Cu", "4d", 0, 0.5, 0.25], ["Ge", "4e", 0, 0, 0.3758]], "relaxed_in": "r²SCAN", "starting_structure": "a calculated one from the Materials Project"}, "ground_state": {"method": "r²SCAN", "program": "dft", "energy_above_hull_meV_per_atom": 0, "magnetic_order": "antiferromagnetic"}, "notes_on_the_results": {"notes": ["No hyperfine field is given, since in our tests at Eu and Gd its contact part was 3 to 8 times the whole measured field."]}, "run_times": {"this_property": ["r²SCAN single point with electric field gradients, 2 runs (10 atoms, spin-polarised): 1.9 min (1,152 k-points) and 5.3 min (2,304 k-points) on 16 vCPUs (AMD EPYC)."]}}